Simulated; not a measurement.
{"formula": "Gd4TiO4Se4", "space_group": "C2/m", "property": "orbital make-up of the electronic states", "method": {"name": "r²SCAN, with Löwdin's projections of the states", "program": "our DFT code", "known_error": "In our tests on 61 crystals, our DFT code and VASP agreed within 0.05 eV on a centre and 1 point on a share nine times in ten, but another choice of orbitals often changes a share by 10 to 60% of itself, and typically moves a centre by 0.1 eV, or by 0.3 for an early metal's d and 0.7 for a metal's p."}, "notes": ["Our DFT code projects the states on free atoms' orbitals, made orthogonal by Löwdin's method, and our own script averages over energy, so counts and shares are approximate.", "A shell's centre is the mean energy of the middle 80% of its filled states, over all its element's atoms, and its marks are the means around their 10% and 90% points. Its count includes its share of the bonds, so a formally empty shell has one too.", "What a shell has below the lowest energy that is counted, as in the 2s bands of N, O and F, is left out, so its count can be short.", "r²SCAN puts Gd's filled 4f states about 3 eV too high, and its empty ones too low.", "Energies are from the valence-band top, and states are counted down to −12 eV. A shell may have gaps between its marks, so its centre is a mean and needn't be a level. Weight in a distant band can pull a mark far out, and the centre too.", "The shares of the highest filled and the lowest empty state are means over any states that are degenerate with them. Those within 0.3 eV can differ, since a flatter band nearby can outweigh that state.", "The rest of the states lies in shells that aren't named, such as most elements' outer s, or in no orbital, as between the atoms. Most metals' empty p shells aren't projected on, so their neighbours' counts and shares take in part of that weight.", "The d shell of Gd is wide enough to take in part of the neighbours' states, so its weight in the filled states can be too high.", "These states are calculated without spin–orbit coupling, which would split Gd 4f and Se 4p.", "The remaining notes are on the crystal's structure and ground state.", "r²SCAN can choose the wrong magnetic order, or give one to a crystal that really has none."], "caution": "The crystal's structure or ground state is in some doubt; see the notes after the results.", "values": {"filled_shells": {"Gd 5d": {"electrons_per_atom": 1.4, "centre_eV": -3.32, "lower_mark_eV": -7.1, "upper_mark_eV": -1.0}, "Gd 4f": {"electrons_per_atom": 7.1, "centre_eV": -4.0, "lower_mark_eV": -4.4, "upper_mark_eV": -3.5}, "Ti 3d": {"electrons_per_atom": 2.3, "centre_eV": -3.23, "lower_mark_eV": -5.2, "upper_mark_eV": -1.3}, "O 2p": {"electrons_per_atom": 4.8, "centre_eV": -3.72, "lower_mark_eV": -5.0, "upper_mark_eV": -1.9}, "Se 4p": {"electrons_per_atom": 4.7, "centre_eV": -1.71, "lower_mark_eV": -3.5, "upper_mark_eV": -0.4}}, "shares_within_0.3_eV_of_the_valence_band_top_percent": {"Se 4p": 80, "Gd 5d": 8, "O 2p": 5, "Gd 4f": 2, "Ti 3d": 2, "the rest": 3}, "shares_within_0.3_eV_of_the_conduction_band_bottom_percent": {"Ti 3d": 78, "Se 4p": 14, "Gd 5d": 2, "O 2p": 1, "Gd 4f": 1, "the rest": 4}, "shares_of_the_highest_filled_state_percent": {"Se 4p": 80, "Gd 5d": 9, "O 2p": 6, "Gd 4f": 3, "the rest": 1}, "shares_of_the_lowest_empty_state_percent": {"Ti 3d": 84, "Se 4p": 8, "Gd 5d": 3, "O 2p": 1, "the rest": 5}}, "structure": {"cell": {"a": 15.881, "b": 3.761, "c": 9.699, "beta": 117.85}, "sites": [["Gd", "4i", 0.2233, 0, 0.3258], ["Gd", "4i", 0.475, 0, 0.6689], ["Ti", "2a", 0, 0, 0], ["O", "4i", 0.0517, 0, 0.2204], ["O", "4i", 0.3172, 0, 0.5901], ["Se", "4i", 0.116, 0, 0.6322], ["Se", "4i", 0.3793, 0, 0.984]], "relaxed_in": "r²SCAN", "starting_structure": "a measured one from the Crystallography Open Database"}, "ground_state": {"method": "r²SCAN", "program": "our DFT code", "energy_above_hull_meV_per_atom": 0, "magnetic_order": "antiferromagnetic", "kind_of_order_is_decided_in_this_method": false}, "notes_on_the_results": {"notes": ["The remaining notes are on the crystal's structure and ground state.", "The magnetic order is undecided, since the lowest states are too close to rank with confidence.", "At its size, the gap in r²SCAN is typically 20 to 40% too narrow, by our tests, and can be under half the real one."]}, "run_times": {"this_property": ["Our DFT code, r²SCAN single point with density of states (26 atoms, 4×4×4 k-mesh, 448-point k-mesh for the density of states, spin-polarised): 3.6 min on 16 vCPUs (AMD EPYC)."]}}